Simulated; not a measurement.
{"formula": "SmNiIn", "space_group": "P-62m", "property": "Bader charges", "method": {"name": "r²SCAN, with Bader's analysis of the density", "program": "our DFT code", "known_error": "In our tests on ten compounds of lanthanides with 4f in the core, our DFT code's charge on the lanthanide was 0.03 to 0.08 e higher than VASP's, and no other element's differed by more."}, "notes": ["Sites are numbered by element in the order of the structure's list, and are given only where an element's atoms differ by 0.05 e or more.", "A Bader charge is not an oxidation state: in a salt it's usually smaller, and in an alloy it also counts how the atoms share the space.", "Our own script averages the atoms' charges, and gives any maximum of the density on a bond between two like atoms of a non-metal or metalloid to those atoms.", "Electrons between the atoms, as in an electride, count as an atom's unless the density has a maximum there.", "The remaining notes are on the crystal's structure and ground state.", "Sm is calculated as trivalent, with its 4f electrons held in the core, so their moment and levels are left out. Its PAW file is pslibrary's, regenerated with an added f projector that was set by agreement with VASP."], "caution": "The crystal's structure or ground state is in some doubt; see the notes after the results.", "structure": {"cell": {"a": 7.445, "c": 3.89}, "sites": [["Sm", "3f", 0.4142, 0, 0], ["Ni", "1a", 0, 0, 0], ["Ni", "2d", "1/3", "2/3", 0.5], ["In", "3g", 0.7519, 0, 0.5]], "relaxed_in": "r²SCAN", "starting_structure": "a calculated one from the Materials Project"}, "values": {"mean_charges_e": {"Sm": 1.38, "Ni": -1.02, "In": -0.36}, "charges_of_unlike_sites_e": {"Ni1": -0.81, "Ni2": -1.12}, "mean_basin_volumes_Å3": {"Sm": 19.3, "Ni": 19.5, "In": 23.4}}, "ground_state": {"method": "r²SCAN", "program": "our DFT code", "energy_above_hull_meV_per_atom": 3, "magnetic_order_without_4f_moments": "none"}, "notes_on_the_results": {"notes": ["The remaining notes are on the crystal's structure and ground state.", "Learned potentials relaxed some other structures of this formula and put them higher, and DFT didn't calculate them, so one may still be lower."]}, "run_times": {"this_property": ["Our DFT code, r²SCAN single point with Bader charges (9 atoms, 637 k-points): 44 s on 4 vCPUs (AMD EPYC)."]}}